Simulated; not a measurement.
{"formula": "GaAlS2", "space_group": "C2/c", "property": "Bader charges", "method": {"name": "r²SCAN+rVV10, with Bader's analysis of the density", "program": "our DFT code", "known_error": "In our tests on over 100 crystals, our DFT code's and VASP's mean charges of an element differed by 0.01 e in the median, and by about 0.3 e at most, in perchlorates, where our DFT code's match a calculation with all the electrons."}, "notes": ["A Bader charge is not an oxidation state: in a salt it's usually smaller, and in an alloy it also counts how the atoms share the space.", "Our own script averages the atoms' charges, and gives any maximum of the density on a bond between two like atoms of a non-metal or metalloid to those atoms.", "The remaining notes are on the crystal's structure and ground state.", "The gap in r²SCAN+rVV10 is typically 20 to 30% too narrow, by our tests."], "values": {"mean_charges_e": {"Ga": 0.64, "Al": 2.34, "S": -1.49}, "mean_basin_volumes_Å3": {"Ga": 24.4, "Al": 5.1, "S": 31.8}}, "structure": {"cell": {"a": 10.19, "b": 10.143, "c": 14.58, "beta": 98.09}, "sites": [["Ga", "8f", 0.0732, 0.2166, 0.384], ["Ga", "8f", 0.2341, 0.111, 0.8806], ["Al", "8f", 0.1026, 0.1981, 0.6603], ["Al", "8f", 0.1423, 0.4471, 0.8409], ["S", "4e", 0, 0.4249, 0.25], ["S", "4e", 0, 0.9387, 0.25], ["S", "8f", 0.0519, 0.3083, 0.9354], ["S", "8f", 0.2275, 0.0894, 0.5691], ["S", "8f", 0.2457, 0.1838, 0.2458]], "relaxed_in": "r²SCAN+rVV10", "starting_structure": "a calculated one from the Alexandria database"}, "ground_state": {"method": "r²SCAN+rVV10", "program": "our DFT code", "energy_above_hull_meV_per_atom": 167, "magnetic_order": "none"}, "run_times": {"this_property": ["Our DFT code, r²SCAN+rVV10 single point with Bader charges (32 atoms, 64 k-points): 32 s on 16 vCPUs (AMD EPYC)."]}}